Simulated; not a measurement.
{"formula": "InSiP3", "space_group": "Pnma", "property": "doping limits", "method": {"name": "r²SCAN supercells of the charged native defects, at one k-point, corrected for their size, and set against HSE06's band edges", "program": "VASP 6.6.1, with our DFT code for the band edges and the permittivity, and pydefect 0.10.1 for the correction", "known_error": "Where two crystals' limits differed by 0.75 eV or more, the one with the lower value had reached the higher measured carrier density in 26 of 26 p-type pairs, mostly against three oxides, and 36 of 47 n-type ones, and in wide gaps the limits can be too hopeful by 0.7 eV or more."}, "notes": ["The limits are from vacancies of In, Si and P; interstitial In, Si and P; the antisites In on Si, In on P, Si on In, Si on P, P on In and P on Si. Net charges are in brackets, with any spin. The elements' usual charges are no guide here, so each is taken with its electrons paired at growing charges of both signs, up to one that is too great for it, and beyond 4 only as far as its ions' full charges lead. Unpaired electrons are tried where one of those states has a level for them. A listed state needn't be the defect's stable one anywhere in the gap, and at a high charge may include carriers that the host traps beside it. A defect that rebuilds its bonds in a way that wasn't calculated may cost less, which would make a limit too hopeful. The supercell has 80 atoms, and its images lie 12.2 Å apart. There, at one mean-value k-point, away from Γ, VASP relaxed 140 defect structures with PBEsol, and then, with r²SCAN, each defect's best at each charge that it held. A relaxation stops, often at its first step in the second functional, once it is predicted to gain under 4 meV more in the first or 8 meV in the second, and that gain is counted. One that runs out of steps may have up to 50 meV left. The size correction (after Kumagai and Oba) uses a static permittivity of 19 to 27 by axis.", "A limit is the Fermi level at which the first of these native defects costs nothing, and says nothing of whether a dopant dissolves or is shallow."], "caution": "The crystal's structure or ground state is in some doubt; see the notes after the results.", "structure": {"cell": {"a": 6.124, "b": 10.182, "c": 6.58}, "sites": [["In", "4a", 0, 0, 0], ["Si", "4c", 0.0005, 0.25, 0.4199], ["P", "4c", 0.1296, 0.25, 0.1011], ["P", "8d", 0.0968, 0.0665, 0.5927]], "relaxed_in": "r²SCAN", "starting_structure": "a calculated one from the Alexandria database"}, "values": {"host_band_gap_eV": 0.51, "p_type_limit_above_valence_band_eV": -0.79, "n_type_limit_below_conduction_band_eV": -0.19, "growth_for_these_limits": "the best for each doping"}, "ground_state": {"method": "r²SCAN", "program": "our DFT code", "energy_above_hull_meV_per_atom": 19, "magnetic_order": "none"}, "notes_on_the_results": {"notes": ["Aligned by the mean electrostatic potential, HSE06's valence-band top lies 0.19 eV below r²SCAN's, and its conduction-band bottom 0.14 eV above r²SCAN's, whose gap is 0.18 eV with the supercell's settings. The chemical potentials are bounded by the crystal's competing phases, calculated in our DFT code with r²SCAN at 0 K. Any lower form of its own formula is ignored. These energies put the crystal 19 meV per atom above its competing phases of other formulas, which is within the functional's error, so it is taken as level with them, which narrows the chemical potentials' range or fixes them.", "p-type limit: −0.79 eV, counted from the valence-band top into the gap, and so inside the band. Only with the Fermi level there would interstitial Si (2+) and P on Si (+) cost nothing. This is with chemical potentials, counted from the elements at 0 K, of −0.69 eV for In, −0.34 eV for Si and −0.07 eV for P, in equilibrium with solid InP from the Materials Project and solid SiP₂ from the Materials Project.", "In that growth, with the Fermi level at the valence-band top, the formation energies, in the order in which the donors would pin it, are 1.58 eV for interstitial Si (2+), 0.79 eV for P on Si (+), 3.18 eV for interstitial P (3+), 1.34 eV for Si on In (+), 3.49 eV for In on P (2+), 2.07 eV for the P vacancy (+), 2.19 eV for interstitial P (+), 2.23 eV for interstitial In (+) and 3.52 eV for In on P (+, spin 1/2). Where a defect costs more at a greater charge, by these energies it never takes that charge with the Fermi level in the gap. Interstitial Si (2+) has 3 P at 2.28 Å and 1 In at 2.47 Å, and one In atom has moved 1.3 Å away from it.", "n-type limit: −0.19 eV, counted from the conduction-band bottom into the gap, and so inside the band. Only with the Fermi level there would the In vacancy (3−) cost nothing. By HSE06's edges that is too near the edge to tell whether n-type doping is hindered. This is with chemical potentials, counted from the elements at 0 K, of −0.65 eV for In, −0.25 eV for Si and −0.11 eV for P, in equilibrium with solid InP from the Materials Project, solid SiP₂ from the Materials Project and solid SiP from the Materials Project.", "In that growth, with the Fermi level at the conduction-band bottom, the formation energies, in the order in which the acceptors would pin it, are 0.56 eV for the In vacancy (3−), 1.63 eV for the Si vacancy (4−), 0.41 eV for In on Si (−), 0.69 eV for Si on P (−), 2.10 eV for the P vacancy (3−), 0.82 eV for Si on In (−), 1.89 eV for In on P (2−), 3.16 eV for interstitial P (3−), 3.08 eV for interstitial P (2−, spin 1/2), 1.60 eV for P on Si (−), 1.79 eV for the P vacancy (−), 3.77 eV for interstitial Si (2−), 1.94 eV for In on P (−, spin 1/2) and 2.32 eV for interstitial P (−). Where a defect costs more at a greater charge, by these energies it never takes that charge with the Fermi level in the gap. Around the In vacancy (3−), its 6 nearest P (at first 2.63 to 2.83 Å away) move about 0.1 Å inwards.", "The In vacancy (+), the Si vacancy (2+), the Si vacancy (+), the P vacancy (3+), the P vacancy (2+), interstitial In (3+), interstitial In (2+), interstitial Si (4+), interstitial Si (3+), interstitial P (2+), In on Si (+), In on P (4+), In on P (3+), Si on In (3+), Si on In (2+), Si on P (+), P on In (2+), P on In (+), P on Si (3+), P on Si (2+), the In vacancy (−) and the Si vacancy (2−) are left out, since each doesn't hold that charge here, and takes electrons from the valence band or from distant atoms. The P vacancy (2−), interstitial In (−), interstitial Si (4−), interstitial Si (−), interstitial Si (3−), In on Si (3−), In on Si (2−), In on P (4−), In on P (3−), Si on In (3−), Si on In (2−), Si on P (3−), Si on P (2−), P on In (2−), P on In (−), P on Si (3−) and P on Si (2−) are left out, since each doesn't hold that charge here, and gives electrons to the conduction band or to distant atoms. Whether a defect holds a charge was tested only in PBEsol or r²SCAN, so a state that is left out might be held with the Fermi level between r²SCAN's band edge and HSE06's. Both limits lie beyond r²SCAN's own band edges, so such a state could pin the Fermi level sooner. A hole or an electron in a wide orbital that is made of a band's own states is taken to move with that band's edge from r²SCAN to HSE06. The formation energies above include that change, which is 0.38 eV for interstitial P (3+), 0.38 eV for In on P (2+), 0.57 eV for In on P (+, spin 1/2) and 0.38 eV for Si on In (+). Far inside a band, a charge state that wasn't calculated can form first. So may one that the defect doesn't hold at the band's edge. Such a limit can therefore be too hopeful, by up to about 1 eV.", "The remaining notes are on the crystal's structure and ground state.", "In r²SCAN, a gap as narrow as this crystal's is often half the real one, or less."]}, "run_times": {"this_property": ["Our DFT code, r²SCAN single point (20 atoms, 24 k-points): 14 s on 4 vCPUs (Intel Xeon).", "Our DFT code, HSE06 single point with band energies, 3 runs (20 atoms, 54 k-points): from 1.9 min (bands at 2 k-points) to 6.5 min (bands at 14 k-points) on 32 vCPUs (Intel Xeon), summing to 13 min.", "Our DFT code, r²SCAN single point with band energies (20 atoms, 75 k-points, bands at 4 k-points): 19 s on 4 vCPUs (Intel Xeon).", "Our DFT code, r²SCAN DFPT Γ-point phonons, permittivity and Born charges with their ground state (20 atoms, 90 k-points, 360-point k-mesh for the density and further k-points of its own for the field's response): 3.6 min on 16 vCPUs (Intel Xeon).", "pydefect, finite-size charge corrections, 163 runs: 1 to 3 s each on 4 vCPUs, summing to 5.5 min.", "Its runs, timed or not, include those on the perfect crystal, and any on an element, but not those behind its hull of competing phases."]}}